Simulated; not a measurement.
{"formula": "Mg2SbN", "space_group": "P6_3/mmc", "property": "band gap", "method": {"name": "HSE06, without phonons or spin–orbit coupling, but for the values that name the coupling", "program": "dft", "known_error": "In our tests HSE06 closed several narrow gaps, of up to 0.3 eV, and an optical one of 0.75 eV. A zero can also be false where the real crystal has a lower symmetry."}, "notes": ["The calculation keeps the crystal's symmetry, so it could miss a gap that needs orbitals or charges to order, or atoms to pair."], "values": {"band_gap_eV": 0.0, "band_gap_with_spin_orbit_eV": 0.0}, "structure": {"cell": {"a": 3.248, "c": 14.603}, "sites": [["Mg", "4f", "1/3", "2/3", 0.5692], ["Sb", "2c", "1/3", "2/3", 0.25], ["N", "2a", 0, 0, 0]], "relaxed_in": "r²SCAN", "starting_structure": "a calculated one, made by putting other elements into a structure from the Materials Project or the Crystallography Open Database and relaxing it with the learned potential PET-OMat"}, "ground_state": {"method": "r²SCAN", "program": "dft", "energy_above_hull_meV_per_atom": 33, "band_gap_eV": 0.0, "band_gap_with_spin_orbit_eV": 0.0, "magnetic_order": "none"}, "notes_on_the_results": {"notes": ["When HSE06 is made self-consistent with spin–orbit coupling, there is still no gap."]}, "run_times": {"this_property": ["HSE06 single point with band energies (8 atoms, 162 k-points, bands at 5 k-points): 36 s on 16 vCPUs (AMD EPYC).", "r²SCAN+SOC single point with band energies (8 atoms, 300 k-points, with a search for the band edges over many further k-points): 11 s on 16 vCPUs (AMD EPYC).", "HSE06+SOC single point with band energies (8 atoms, 162 k-points, bands at 2 k-points): 2.0 min on 16 vCPUs (AMD EPYC).", "Together these used 45 vCPU-minutes."]}}